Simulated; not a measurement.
{"property": "hyperfine couplings of a paramagnetic defect, as ESR and ENDOR would see them", "host": "bixbyite In₂O₃", "formula": "In2O3", "defect": "Hf on a site of In next to a vacancy of In", "symbol": "Hf_In–v_In", "charge": -1, "spin_S": "1/2", "lies_on": "site 1 of In's 2 kinds (6 O at a mean 2.18 Å in the crystal) and site 2 of In's 2 kinds (6 O at a mean 2.19 Å in the crystal)", "method": "Every coupling is calculated by DFT, and not measured, in the plane-wave PAW program VASP 6.6.1 (a patched build), with the tensors as in Szász, Hornos, Marsman and Gali (Phys. Rev. B 88, 075202). Each is under its method's name: the screened hybrid HSE06; DD-PBE0, an unscreened hybrid with a share of 1/ε∞ = 0.232 of exact exchange (with ε∞ from r²SCAN in our DFT code); the meta-GGA r²SCAN; or the GGA PBEsol. With less exact exchange a trapped carrier tends to spread further. The cell has 160 sites, on r²SCAN's lattice from our DFT code, with the Γ point alone, a cutoff of 400 eV and the PAW files Hf_sv, In_d and O. The starting structure and the spin came from an earlier search over sites, shapes and spins, in r²SCAN and HSE06 in our DFT code. HSE06 relaxed it at that spin, aiming at forces under 0.05 eV/Å. Each method was then made self-consistent at that one structure and spin, from HSE06's orbitals. The contact term includes VASP's perturbative term for the core's polarisation at O, which VASP finds with a GGA's potential in every method. It leaves out the frozen core's polarisation at Hf and In. No quadrupole coupling is given for Hf, as the field gradient there depends too much on the PAW file or on spin–orbit coupling. The calculation is scalar-relativistic, with no spin–orbit coupling, and so has no g shift and no orbital term. It has no vibrations either. Nuclear spins, moments and abundances are from EasySpin's table, after Stone (IAEA INDC(NDS)-0658 and 0650).", "lab_check": "For nuclei other than transition-metal guests' own, the method passed its check against 73 measured couplings of 45 centres: HSE06's median error in a coupling's size was 7%, with 65 within 30%. DD-PBE0's was 7%, r²SCAN's 10% and PBEsol's 19%. HSE06's median error in 16 measured quadrupole couplings' sizes was 8%, and 58 of 71 centres had the point group of their source's model. Signs weren't checked, and many of the measured values were read from abstracts or from others' tables. Another 8 measured centres have no finished calculation.", "known_error": "In tests in HSE06 on a few centres, the largest coupling of the atom with the most spin changed by up to 7% in a cell twice as large (5 centres, in SiC, AlN, Si₃N₄ and HfO₂), by up to 3% with a higher cutoff and finer grids (9 centres), and by under 1% when relaxed further (10). In the first two of those tests, weaker couplings changed by up to 11% and 6%. All of those were at the Γ point. For five more centres in smaller cells of InGaZnO₄, In₂O₃ and ZnO, three of them at a mean-value point, the higher cutoff and finer grids changed none by over 4%. In narrower gaps the spin reaches further, and the errors are larger: for Se⁺ in Si, in PBEsol, 512 sites on a mesh changed the nearest Si's coupling by about 20%, and a weaker one by over a factor of two. Each PAW file was tested on a few small radicals or free ions, against all-electron X2C in PySCF in the same functional, with the coupling's operator by our own code. Each isotope below has VASP's error in a for the worst test with s-like spin, and for the worst with pure p or d spin, whose a comes from polarisation alone, where there was such a test. Those errors are percentages of the all-electron HSE06 value, and a positive one lies on the side away from zero. With p or d spin, much of r²SCAN's and PBEsol's difference from HSE06 in a is this error in the core's treatment, so b and the atoms' spins compare the functionals more fairly. The field gradients weren't tested in that way. Quadrupole couplings of B, Zn, Ga, Ge and In may be somewhat off. Searching 61 defects again, with three times the random moves, found a lower state at 7 of their 183 stable charges (4%).", "definitions": "Couplings are for H = S·A·I, with the state's whole spin S, and include the sign of the isotope's magnetic moment. The isotropic part a is the contact term. The axial part b is half of the dipolar principal value of largest size, so an axial tensor has a + 2b along its axis and a − b across it. At g = 2, 28.0 MHz splits a line by 1 mT. Vzz is the electric field gradient's principal value of largest size, and η is |Vxx − Vyy|/|Vzz|. In the methods other than HSE06, b and Vzz are from the principal values whose axes lie nearest to HSE06's. An atom's spin is the net spin, in electrons, of all the space that is nearer to it than to any other atom, so a vacancy's is shared among its neighbours. The parts by angular momentum are those within its PAW sphere, which misses much of a diffuse orbital and can take in some of a neighbour's. Places are in Å from the defect's middle. They and the axes are in the Cartesian frame of the primitive cell below. A small v is a vacancy.", "notes": ["In the search this charge was never the lowest, at any Fermi level in the gap, so it would be seen only out of equilibrium, as after light or irradiation."], "structure_in_HSE06": {"in_words": "One Hf lies on a 6-fold site of In, with 6 O at 1.97 to 2.24 Å. A 6-fold site of In is empty, 3.30 Å from the Hf.", "atoms_as_element_x_y_z_spin": ["Hf 1.09 -0.02 -1.24 0.00", "O 0.59 1.41 0.02 0.00", "O 0.15 -1.57 -0.28 0.00", "O 2.69 -0.85 -0.23 0.00", "O 2.61 0.91 -2.40 0.00", "O 0.38 -1.26 -2.89 0.00", "O -0.11 1.38 -2.51 0.00", "O -2.68 -1.38 2.36 0.89", "O -2.53 1.14 -0.32 0.00", "O 0.38 -1.13 2.82 0.00", "O -2.26 1.59 2.73 0.02"]}, "spin_on_all_atoms_by_element": {"HSE06": {"Hf": 0.0, "In": -0.02, "O": 1.02}, "DD-PBE0": {"Hf": 0.0, "In": -0.02, "O": 1.02}, "r²SCAN": {"Hf": 0.0, "In": -0.02, "O": 1.02}, "PBEsol": {"Hf": 0.0, "In": -0.02, "O": 1.02}}, "isotopes": {"¹⁷⁷Hf": {"I": "7/2", "γ/2π_MHz/T": 1.728, "Q_barn": 3.37, "natural_abundance_percent": 18.6, "tests_on_radicals": {"with pure d spin": "none", "with s-like spin": {"all_electron_a_in_HSE06_MHz": 511, "VASP's_error_percent": {"HSE06": 10, "r²SCAN": 10, "PBEsol": 12}}, "VASP's_error_in_b_in_HSE06_percent": -7}}, "¹⁷O": {"I": "5/2", "γ/2π_MHz/T": -5.774, "Q_barn": -0.0256, "natural_abundance_percent": 0.038, "tests_on_radicals": {"with s-like spin": {"all_electron_a_in_HSE06_MHz": -275, "VASP's_error_percent": {"HSE06": 3, "r²SCAN": 15, "PBEsol": 6}}, "with pure p spin": {"all_electron_a_in_HSE06_MHz": -58.8, "VASP's_error_percent": {"HSE06": 5, "r²SCAN": 69, "PBEsol": 19}}, "VASP's_error_in_b_in_HSE06_percent": 2}}, "¹¹⁵In": {"I": "9/2", "γ/2π_MHz/T": 9.386, "Q_barn": 0.77, "natural_abundance_percent": 95.71, "tests_on_radicals": {"with s-like spin": {"all_electron_a_in_HSE06_MHz": 3007, "VASP's_error_percent": {"HSE06": -3, "r²SCAN": 0, "PBEsol": 1}}, "with pure p spin": {"all_electron_a_in_HSE06_MHz": -489, "VASP's_error_percent": {"HSE06": -3, "r²SCAN": 2, "PBEsol": -2}}, "VASP's_error_in_b_in_HSE06_percent": 0}}}, "about_the_shells": "No symmetry was imposed on the runs. The approximate point group has those of the crystal's operations that keep the nearby atoms within 0.07 Å (0.2 Å in a flexible network, if its bonds match), and the main spins and their couplings within 15%, in HSE06 or on a mesh if one was run. Spins and tensors are averaged over it, since the supercell and its k-point often have less symmetry than the defect. Where they split like nuclei by more than that, the group found is too low. A shell is the nuclei of one element that lie about as far from the defect's middle and whose principal values match within about 5% of the largest, by symmetry or by chance. Its values are their mean, and its place, neighbours and axis are those of one of them. Only the defect's own atoms, those with the most spin and the most strongly coupled are given, and none that lies nearly as close to the defect's image in the next cell. The values are for one frozen structure, whose spin can be gathered on fewer atoms than ESR finds. A real centre that hops or tunnels between like distortions shows their average, and one on another of the host's sites may differ.", "approximate_point_group": "C1", "shells": [{"nucleus": "¹⁷⁷Hf", "count": 1, "role": "the defect's own", "place_Å": "1.09 -0.02 -1.24", "from_the_nearest_atom_with_the_most_spin_Å": 5.39, "neighbours": "6 O at 1.97 to 2.24 Å", "spin_on_each_atom": {"HSE06": 0.0, "DD-PBE0": 0.0, "r²SCAN": 0.0, "PBEsol": 0.0}, "isotropic_a_MHz": {"HSE06": -0.03, "DD-PBE0": -0.03, "r²SCAN": -0.12, "PBEsol": -0.35}, "axial_b_MHz": {"HSE06": 0.02, "DD-PBE0": 0.02, "r²SCAN": 0.02, "PBEsol": 0.01}, "principal_values_in_HSE06_MHz": [-0.05, -0.04, 0.01]}, {"nucleus": "¹⁷O", "count": 1, "role": "the one with the most spin in HSE06", "place_Å": "-2.68 -1.38 2.36", "neighbours": "3 In at 2.16 to 2.30 Å", "spin_on_each_atom": {"HSE06": 0.89, "DD-PBE0": 0.883, "r²SCAN": 0.788, "PBEsol": 0.611}, "spin_in_its_sphere_in_HSE06": {"s": 0.012, "p": 0.704}, "isotropic_a_MHz": {"HSE06": -44.6, "DD-PBE0": -42.9, "r²SCAN": -89.2, "PBEsol": -20.6}, "core's_part_of_a_in_HSE06_MHz": 111, "axial_b_MHz": {"HSE06": -129, "DD-PBE0": -128, "r²SCAN": -116, "PBEsol": -87.5}, "principal_values_in_HSE06_MHz": [-302, 84.6, 84.0], "axis_of_b_in_HSE06": "-0.22 -0.68 0.70", "quadrupole_coupling_eQVzz/h_MHz": {"HSE06": -14.2, "DD-PBE0": -14.1, "r²SCAN": -12.3, "PBEsol": -8.04}, "η_in_HSE06": 0.18}, {"nucleus": "¹¹⁵In", "count": 1, "place_Å": "-1.01 -2.50 3.48", "from_the_nearest_atom_with_the_most_spin_Å": 2.3, "neighbours": "6 O at 2.06 to 2.30 Å", "spin_on_each_atom": {"HSE06": -0.006, "DD-PBE0": -0.006, "r²SCAN": -0.006, "PBEsol": -0.005}, "spin_in_its_sphere_in_HSE06": {"s": -0.006, "p": -0.005, "d": 0.002}, "isotropic_a_MHz": {"HSE06": -141, "DD-PBE0": -141, "r²SCAN": -161, "PBEsol": -131}, "axial_b_MHz": {"HSE06": -1.87, "DD-PBE0": -1.92, "r²SCAN": -2.43, "PBEsol": -2.14}, "principal_values_in_HSE06_MHz": [-145, -140, -138], "axis_of_b_in_HSE06": "0.98 0.19 -0.03", "quadrupole_coupling_eQVzz/h_MHz": {"HSE06": 120, "DD-PBE0": 119, "r²SCAN": 109, "PBEsol": 100}, "η_in_HSE06": 0.68}, {"nucleus": "¹¹⁵In", "count": 1, "place_Å": "-3.68 -2.91 1.20", "from_the_nearest_atom_with_the_most_spin_Å": 2.16, "neighbours": "6 O at 2.12 to 2.22 Å", "spin_on_each_atom": {"HSE06": -0.006, "DD-PBE0": -0.006, "r²SCAN": -0.007, "PBEsol": -0.005}, "spin_in_its_sphere_in_HSE06": {"s": -0.005, "p": -0.007, "d": 0.001}, "isotropic_a_MHz": {"HSE06": -120, "DD-PBE0": -119, "r²SCAN": -127, "PBEsol": -126}, "axial_b_MHz": {"HSE06": -2.09, "DD-PBE0": -2.05, "r²SCAN": -2.2, "PBEsol": -1.58}, "principal_values_in_HSE06_MHz": [-124, -119, -116], "axis_of_b_in_HSE06": "0.67 0.47 0.57", "quadrupole_coupling_eQVzz/h_MHz": {"HSE06": -104, "DD-PBE0": -103, "r²SCAN": -96.3, "PBEsol": -97.6}, "η_in_HSE06": 0.65}, {"nucleus": "¹¹⁵In", "count": 1, "place_Å": "-3.31 0.15 3.84", "from_the_nearest_atom_with_the_most_spin_Å": 2.22, "neighbours": "6 O at 2.10 to 2.27 Å", "spin_on_each_atom": {"HSE06": -0.006, "DD-PBE0": -0.006, "r²SCAN": -0.007, "PBEsol": -0.006}, "spin_in_its_sphere_in_HSE06": {"s": -0.003, "p": -0.006, "d": -0.001}, "isotropic_a_MHz": {"HSE06": -72.4, "DD-PBE0": -71.5, "r²SCAN": -79.3, "PBEsol": -88.8}, "axial_b_MHz": {"HSE06": -2.58, "DD-PBE0": -2.55, "r²SCAN": -2.75, "PBEsol": -2.32}, "principal_values_in_HSE06_MHz": [-77.6, -70.6, -69.0], "axis_of_b_in_HSE06": "-0.34 0.75 0.57", "quadrupole_coupling_eQVzz/h_MHz": {"HSE06": 193, "DD-PBE0": 192, "r²SCAN": 171, "PBEsol": 154}, "η_in_HSE06": 0.99}, {"nucleus": "¹⁷O", "count": 1, "place_Å": "-2.44 -4.01 2.69", "from_the_nearest_atom_with_the_most_spin_Å": 2.66, "neighbours": "4 In at 2.16 to 2.22 Å", "spin_on_each_atom": {"HSE06": 0.055, "DD-PBE0": 0.057, "r²SCAN": 0.074, "PBEsol": 0.087}, "spin_in_its_sphere_in_HSE06": {"s": 0.001, "p": 0.051}, "isotropic_a_MHz": {"HSE06": -6.47, "DD-PBE0": -6.09, "r²SCAN": -8.43, "PBEsol": -1.43}, "core's_part_of_a_in_HSE06_MHz": 8.43, "axial_b_MHz": {"HSE06": -10.2, "DD-PBE0": -10.5, "r²SCAN": -13.0, "PBEsol": -14.2}, "principal_values_in_HSE06_MHz": [-26.9, 3.89, 3.54], "axis_of_b_in_HSE06": "-0.16 0.99 0.04", "quadrupole_coupling_eQVzz/h_MHz": {"HSE06": -1.35, "DD-PBE0": -1.37, "r²SCAN": -1.46, "PBEsol": -1.29}, "η_in_HSE06": 0.98}, {"nucleus": "¹¹⁵In", "count": 1, "place_Å": "-1.07 0.02 6.33", "from_the_nearest_atom_with_the_most_spin_Å": 4.5, "neighbours": "6 O at 2.14 to 2.20 Å", "spin_on_each_atom": {"HSE06": 0.0, "DD-PBE0": 0.0, "r²SCAN": 0.0, "PBEsol": 0.001}, "spin_in_its_sphere_in_HSE06": {"s": -0.001, "d": 0.001}, "isotropic_a_MHz": {"HSE06": -21.6, "DD-PBE0": -21.8, "r²SCAN": -34.2, "PBEsol": -38.7}, "axial_b_MHz": {"HSE06": 1.11, "DD-PBE0": 1.16, "r²SCAN": 1.47, "PBEsol": 1.83}, "principal_values_in_HSE06_MHz": [-22.9, -22.6, -19.4], "axis_of_b_in_HSE06": "0.30 0.71 0.63", "quadrupole_coupling_eQVzz/h_MHz": {"HSE06": 150, "DD-PBE0": 149, "r²SCAN": 140, "PBEsol": 143}, "η_in_HSE06": 0.25}, {"nucleus": "¹⁷O", "count": 1, "place_Å": "-2.07 -1.39 4.96", "from_the_nearest_atom_with_the_most_spin_Å": 2.67, "neighbours": "4 In at 2.14 to 2.27 Å", "spin_on_each_atom": {"HSE06": 0.038, "DD-PBE0": 0.039, "r²SCAN": 0.052, "PBEsol": 0.062}, "spin_in_its_sphere_in_HSE06": {"s": 0.001, "p": 0.036}, "isotropic_a_MHz": {"HSE06": -3.81, "DD-PBE0": -3.54, "r²SCAN": -5.42, "PBEsol": -0.72}, "core's_part_of_a_in_HSE06_MHz": 5.96, "axial_b_MHz": {"HSE06": -7.41, "DD-PBE0": -7.61, "r²SCAN": -9.63, "PBEsol": -10.5}, "principal_values_in_HSE06_MHz": [-18.6, 3.78, 3.41], "axis_of_b_in_HSE06": "0.25 0.22 0.94", "quadrupole_coupling_eQVzz/h_MHz": {"HSE06": 1.66, "DD-PBE0": 1.67, "r²SCAN": 1.72, "PBEsol": 1.77}, "η_in_HSE06": 0.82}], "agreement_between_methods": {"about": "Each is against HSE06. The overlap is 1 − Σ|s − s′|/Σ(|s| + |s′|) over all atoms, and is 1 where their spins are the same. The counts and the mean are over the shells above that have a principal value of 5 MHz or more in HSE06, and the mean is of the changes' sizes, in the principal value whose axis lies nearest to that of HSE06's largest. DD-PBE0 has nearly HSE06's share of exact exchange in this host, so their agreement is little test.", "DD-PBE0": {"overlap_of_the_atoms'_spins": 0.99, "shells_with_the_same_sign_of_a": "7 of 7", "same_strongest_shell": true, "mean_change_in_the_largest_principal_value_percent": 1}, "r²SCAN": {"overlap_of_the_atoms'_spins": 0.9, "shells_with_the_same_sign_of_a": "7 of 7", "same_strongest_shell": true, "mean_change_in_the_largest_principal_value_percent": 22}, "PBEsol": {"overlap_of_the_atoms'_spins": 0.73, "shells_with_the_same_sign_of_a": "7 of 7", "same_strongest_shell": true, "mean_change_in_the_largest_principal_value_percent": 25}}, "host_crystal": {"space_group": "Ia-3", "primitive_cell_Å": ["5.0785 5.0785 5.0785", "5.0785 -5.0785 -5.0785", "-5.0785 5.0785 -5.0785"], "supercell_matrix": [[-1, 1, 0], [-1, -1, -2], [-1, -2, -1]], "nearest_image_Å": 14.4}, "run_times": ["a rough start in PBEsol or PBEsol+U, an HSE06 relaxation, and the couplings in HSE06 and then in the three other methods, in VASP (159 atoms): 5,406 s on 32 vCPUs (AMD EPYC)."]}